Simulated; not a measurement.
{"formula": "MgScTiS4", "space_group": "Imma", "property": "band gap", "method": {"name": "HSE06, without phonons or spin–orbit coupling", "program": "dft", "known_error": "In our tests on 44 magnetic insulators of 3d metals, HSE06 missed the measured gap, mostly an edge of absorption, by 0.7 eV on average, and was usually too wide."}, "notes": ["The least direct gap is taken within one spin.", "HSE06 can hold up moments and open a false gap in a compound that is really a metal, as many with one d electron or a mixed valence are.", "Coordinates of k are in the reciprocal axes of the conventional cell.", "The remaining notes are on the crystal's structure and ground state.", "Without a U, r²SCAN can turn an insulating sulfide or selenide with moments into a metal, as r²SCAN did GaV₄S₈ in our tests, though most such metals had no gap in HSE06 either.", "r²SCAN can give a metal moments that are too large, or that the real one lacks, and can choose the wrong order."], "caution": "The crystal's structure or ground state is in some doubt; see the notes after the results.", "structure": {"cell": {"a": 7.374, "b": 7.488, "c": 10.54}, "sites": [["Mg", "4e", 0, 0.25, 0.6259], ["Sc", "4a", 0, 0, 0], ["Ti", "4c", 0.25, 0.25, 0.25], ["S", "8h", 0, 0.0209, 0.2451], ["S", "8i", 0.2382, 0.25, 0.0127]], "relaxed_in": "r²SCAN", "starting_structure": "a calculated one from the Materials Project"}, "values": {"band_gap_eV": 1.34, "gap_type": "indirect", "valence_top_at": "zone-boundary point k = (0, 0, 1)", "conduction_bottom_at": "Γ", "least_direct_gap_eV": 1.53, "least_direct_gap_at": "Γ", "sizes_of_the_largest_moments_within_atomic_spheres_μB": {"Ti": 0.82}}, "ground_state": {"method": "r²SCAN", "program": "dft", "energy_above_hull_meV_per_atom": 44, "band_gap_eV": 0.0, "magnetic_order": "ferromagnetic", "kind_of_order_is_decided_in_this_method": false}, "notes_on_the_results": {"notes": ["Both edges belong to the majority spin.", "The structure was relaxed as a metal's, since r²SCAN leaves it no gap.", "The remaining notes are on the crystal's structure and ground state.", "The magnetic order is undecided, since the lowest states are too close to rank with confidence."]}, "run_times": {"this_property": ["HSE06 single point with band energies, 2 runs (14 atoms, 4×4×4 k-mesh, spin-polarised): 89 s (bands at 4 k-points) and 1.7 min (bands at 6 k-points) on 16 vCPUs (AMD EPYC)."]}}